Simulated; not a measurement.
{"formula": "RbPbMnCl5", "space_group": "C2/c", "property": "Bader charges", "method": {"name": "r²SCAN+U+rVV10 (U = 1.7 eV on Mn), with Bader's analysis of the density", "program": "our DFT code", "known_error": "In our tests on over 100 crystals, our DFT code's and VASP's mean charges of an element differed by 0.01 e in the median, and by about 0.3 e at most, in perchlorates, where our DFT code's match a calculation with all the electrons."}, "notes": ["A Bader charge is not an oxidation state: in a salt it's usually smaller, and in an alloy it also counts how the atoms share the space.", "Our own script averages the atoms' charges, and gives any maximum of the density on a bond between two like atoms of a non-metal or metalloid to those atoms.", "The values leave out spin–orbit coupling.", "The remaining notes are on the crystal's structure and ground state.", "In our tests on five chlorides and bromides, the gap in r²SCAN with a U was up to 1.5 eV too narrow.", "With spin–orbit coupling a gap in r²SCAN+U+rVV10 is usually too narrow, so it needn't be nearer the real one than the gap without.", "r²SCAN+U+rVV10 can choose the wrong magnetic order, or give one to a crystal that really has none."], "values": {"mean_charges_e": {"Rb": 0.88, "Pb": 1.35, "Mn": 1.42, "Cl": -0.73}, "mean_basin_volumes_Å3": {"Rb": 29.3, "Pb": 24.4, "Mn": 14.4, "Cl": 36.2}}, "structure": {"cell": {"a": 9.021, "b": 12.526, "c": 9.805, "beta": 112.68}, "sites": [["Rb", "4e", 0, 0.3559, 0.25], ["Pb", "4a", 0, 0, 0], ["Mn", "4e", 0, 0.6846, 0.25], ["Cl", "4e", 0, 0.1038, 0.25], ["Cl", "8f", 0.125, 0.2085, 0.6263], ["Cl", "8f", 0.1712, 0.4276, 0.9443]], "relaxed_in": "r²SCAN+U+rVV10 (U = 1.7 eV on Mn)", "starting_structure": "a calculated one from the Alexandria database"}, "ground_state": {"method": "r²SCAN+U+rVV10", "program": "our DFT code", "energy_above_hull_meV_per_atom": 86, "magnetic_order": "antiferromagnetic"}, "notes_on_the_results": {"notes": ["The basins leave out 2% of the cell, where the density is under 0.001 electrons per bohr³."]}, "run_times": {"this_property": ["Our DFT code, r²SCAN+U+rVV10 single point with Bader charges (16 atoms, 84 k-points, spin-polarised): 52 s on 16 vCPUs (AMD EPYC)."]}}